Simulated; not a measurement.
{"formula": "Ni3PdCu", "space_group": "C2/m", "property": "plasma frequency and Fermi velocity", "method": {"name": "r²SCAN", "program": "The DFT code and BoltzTraP2 26.3.1", "known_error": "In our tests on 28 metals, its plasma frequencies missed the measured ones by 13% in the median and were mostly too high, most of all in the magnets Fe and FeSn, at 1.7 and 2.6 times the measured."}, "notes": ["BoltzTraP2 interpolated the bands from 1403 irreducible k-points. The sums over the Fermi surface are at 300 K, without spin–orbit coupling. The plasma frequency is Drude's, unscreened. All electrons are taken to have one mean free path λ, which isn't calculated. Correlations that make electrons heavier are left out.", "These are the figures of the magnetic order that is given, and can change much with that order.", "The remaining notes are on the crystal's structure and ground state.", "r²SCAN can give a metal moments that are too large, or that the real one lacks, and can choose the wrong order."], "values": {"plasma_frequency_eV": 5.17, "rms_fermi_velocity_1e5_m_per_s": 3.58, "resistivity_times_mean_free_path_1e-16_ohm_m2": 9.85, "lowest_plasma_frequency_eV": 4.91, "highest_plasma_frequency_eV": 5.62, "resistivity_times_mean_free_path_along_best_axis_1e-16_ohm_m2": 7.95, "resistivity_times_mean_free_path_along_worst_axis_1e-16_ohm_m2": 11.6, "spin_polarisation_of_current_percent": 66}, "structure": {"cell": {"a": 13.141, "b": 3.52, "c": 5.152, "beta": 101.3}, "sites": [["Ni", "4i", 0.1028, 0, 0.0506], ["Ni", "4i", 0.295, 0, 0.139], ["Ni", "4i", 0.2993, 0, 0.6626], ["Pd", "4i", 0.1041, 0, 0.5515], ["Cu", "4i", 0.4992, 0, 0.2359]], "relaxed_in": "r²SCAN", "starting_structure": "a calculated one from the Alexandria database"}, "ground_state": {"method": "r²SCAN", "program": "dft", "energy_above_hull_meV_per_atom": 81, "magnetic_order": "ferromagnetic"}, "notes_on_the_results": {"notes": ["The plasma frequency is 5.62 eV at 9° from c, 4.94 along b and 4.91 at 9° from the normal to the bc plane, with a root mean square of 5.17.", "The resistivity times λ is 7.95 × 10⁻¹⁶ Ω m² along c, 10.8 along b and 11.6 normal to the bc plane, with a harmonic mean of 9.85.", "The mean plasma frequency is 4.72 eV for the majority spin and 2.12 eV for the minority spin, which add in squares. In these sums the two spins have 0.15 and 0.78 states per eV and atom, with root-mean-square velocities of 8.19 and 1.60 × 10⁵ m/s. With one relaxation time, the current's spin polarisation is 66%, in favour of the majority spin."]}, "run_times": {"this_property": ["r²SCAN single point with band energies, 9 runs (10 atoms, 768 k-points, spin-polarised): from 29 s (bands at 351 k-points) to 82 s (bands at 257 k-points) on 16 vCPUs, summing to 8.9 min.", "BoltzTraP2, band interpolation and Boltzmann transport, 3 runs (10 atoms): from 41 s (21 bands, 514 irreducible k-points) to 65 s (20 bands, 1,403 irreducible k-points) on 4 vCPUs (AMD EPYC), summing to 2.6 min.", "Together these used 2.5 vCPU-hours."]}}